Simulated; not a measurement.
{"formula": "Cs4Sm3TmSe8", "space_group": "R-3m", "property": "effective masses", "method": {"name": "r²SCAN+rVV10 without spin–orbit coupling or phonons, as the bare bands' conductivity masses, averaged over each edge's carriers at 300 K", "program": "Our DFT code and BoltzTraP2 26.3.1", "known_error": "We have no test with 4f electrons in the core, and in our tests against HSE06 with spin–orbit coupling, r²SCAN's mean masses were 8% off for the electrons of 12 semiconductors and 13% off for the holes of nine, which were mostly too light."}, "notes": ["A carrier's mass is the harmonic mean over directions.", "The distance to the next band is the least at one k-point, among the states within 0.1 eV of the edge.", "Real 4f levels, which are left out, can lie within the gap, and then take the place of a band edge.", "Spin–orbit coupling splits a degenerate valence top, and can make the holes' density-of-states mass lighter.", "The calculated cell is nearly 4 copies of a smaller one. That folds the bands, so the next band can be the same one, brought from another wavevector.", "The remaining notes are on the crystal's structure and ground state.", "Sm and Tm are calculated as trivalent, with their 4f electrons held in the core, so those moments and levels are left out. Their PAW files are pslibrary's, regenerated with an added f projector that was set by agreement with VASP.", "Sm's empty 4f level may really lie below the conduction band, and narrow the gap. Tm's empty 4f level may really lie below the conduction band, and narrow the gap.", "The gap in r²SCAN+rVV10 is usually too narrow, unless a real 4f level lies inside it."], "structure": {"cell": {"a": 8.512, "c": 24.968}, "sites": [["Cs", "3a", 0, 0, 0], ["Cs", "9e", 0.5, 0, 0], ["Sm", "9d", 0.5, 0, 0.5], ["Tm", "3b", 0, 0, 0.5], ["Se", "6c", 0, 0, 0.2303], ["Se", "18h", 0.1628, 0.8372, 0.5626]], "relaxed_in": "r²SCAN+rVV10", "starting_structure": "a calculated one from the Alexandria database"}, "values": {"electron_mass_mₑ": 0.51, "electron_masses_by_direction_mₑ": {"in the ab plane": 0.47, "along c": 0.61}, "electron_density_of_states_mass_mₑ": 0.96, "effective_density_of_conduction_states_at_300_K_per_cm3": 2.3e+19, "distance_to_the_next_conduction_band_eV": 0.01, "hole_mass_mₑ": 0.74, "hole_masses_by_direction_mₑ": {"in the ab plane": 0.53, "along c": 3.6}, "hole_density_of_states_mass_mₑ": 1.5, "effective_density_of_valence_states_at_300_K_per_cm3": 4.6e+19, "distance_to_the_next_valence_band_eV": 0.0}, "ground_state": {"method": "r²SCAN+rVV10", "program": "our DFT code", "energy_above_hull_meV_per_atom": 3, "magnetic_order_without_4f_moments": "none"}, "notes_on_the_results": {"notes": ["Two bands meet at the valence top, to within 5 meV."]}, "run_times": {"this_property": ["Our DFT code, r²SCAN+rVV10 single point with band energies, 6 runs (16 atoms, 25 k-points): from 6 s (bands at 17 k-points) to 1.8 min (bands at 101 k-points) on 16 vCPUs, summing to 5.1 min.", "BoltzTraP2, band interpolation and Boltzmann transport (16 atoms, 7 bands, 556 irreducible k-points): 9 s on 4 vCPUs (AMD EPYC).", "Together these used 82 vCPU-minutes."]}}